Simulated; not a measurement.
{"formula": "K3Ir2O6", "space_group": "R-3", "property": "magnetic ground state among collinear orders", "method": {"name": "r²SCAN", "program": "The DFT code, and the DFT code for spin–orbit coupling, in r²SCAN's locally collinear form", "known_error": "On insulators without a U in our tests, it told rightly whether a magnet has a net moment or is an antiferromagnet in 124 of 135, missed measured ordered moments by 0.4 μB on average, and gave an order to 9 of 22 that really have none. Its competing phases and elements may have used one too. Put on one zero, their energies agreed within 0.13 meV per atom in nine of ten, but about one magnetic run in fifty ended in another state."}, "notes": ["The moments are spins alone, and a site's is that within a sphere whose radius is about 0.4 of its atom's shortest bond. That holds only a third to three quarters of a 4d or 5d ion's spin.", "A label such as Ir1 counts that element's sites, in the structure's order.", "The values with spin–orbit coupling rest on a further run, with no atom moved and the spins started along c. All the others leave it out.", "With spin–orbit coupling a gap in r²SCAN is usually too narrow, so it needn't be nearer the real one than the gap without.", "The magnetic orders were compared without spin–orbit coupling, which is strong on Ir, and can change which is lowest."], "caution": "Some of these results are doubtful; see the notes after them.", "structure": {"cell": {"a": 10.828, "c": 10.572}, "sites": [["K", "18f", 0.0269, 0.3957, 0.3474], ["Ir", "3a", 0, 0, 0], ["Ir", "3b", 0, 0, 0.5], ["Ir", "6c", 0, 0, 0.2424], ["O", "18f", 0.0199, 0.1444, 0.3714], ["O", "18f", 0.0277, 0.1537, 0.8803]], "relaxed_in": "r²SCAN", "starting_structure": "a measured one from the Crystallography Open Database"}, "values": {"magnetic_order": "ferrimagnetic", "kind_of_order_is_decided_in_this_method": true, "net_moment_μB_per_formula_unit": 0.0, "site_moments_μB": {"Ir1": 0.39, "Ir2": -0.52, "O1": -0.08, "O2": 0.1}, "with_spin_orbit": {"sizes_of_spin_moments_μB": {"Ir": {"from": 0.12, "to": 0.21}}, "net_spin_moment_μB_per_formula_unit": 0.74}, "without_it_on_the_same_k_points": {"sizes_of_spin_moments_μB": {"Ir": {"from": 0.02, "to": 0.53}}, "net_spin_moment_μB_per_formula_unit": 0.0}, "list_of_orders": [{"order": "the ground state's order (spins opposed in all of the Ir1–Ir2 pairs at 5.29 Å and all at 6.49 Å)", "energy_meV_per_magnetic_atom": 0}, {"order": "spins opposed in all of the Ir1–Ir2 pairs at 5.29 Å and 1/3 at 6.49 Å", "energy_meV_per_magnetic_atom": 1.3}, {"order": "spins opposed in half of the Ir1–Ir2 pairs at 5.29 Å, 1/3 of the Ir2–Ir3 pairs at 6.30 Å and half of the Ir1–Ir2 pairs at 6.49 Å", "energy_meV_per_magnetic_atom": 24}]}, "ground_state": {"method": "r²SCAN", "program": "The DFT code, and the DFT code for spin–orbit coupling, in r²SCAN's locally collinear form", "energy_above_hull_meV_per_atom": 0}, "notes_on_the_results": {"notes": ["By their coarse meshes of k-points, the list's energies can be several meV off.", "Spins are opposed in all of the Ir1–Ir2 pairs at 5.29 Å and in all at 6.49 Å.", "This is the lowest state found from eight collinear starts. The list's distances and energies, per magnetic atom, are from rougher runs with fewer k-points, on the structure relaxed from parallel spins. Some spins of a parallel start turned over by themselves, so there is no relaxed parallel state to compare with. The list leaves out further states, from +24 up. The atoms that count as magnetic here are half of the Ir.", "Without a U, the gap in r²SCAN of a compound with moments on an open d shell can be several times too narrow.", "The two runs' gaps are none with the coupling and 0.14 eV without it, where one under 0.05 eV counts as none. The run with the coupling was started afresh, and also from larger moments. The starts ended within 0.1 meV per atom of each other, and the first is given. With the coupling, single spins ended up to 180° from their starting order and axis, so its changes include that.", "With spin–orbit coupling, Ir's spin density can point many ways within each atom, and r²SCAN has no unique form for that. The run with it takes the locally collinear form, which follows the spin's direction at each point. The gap and Ir's spin can depend strongly on that choice, and on the code. The projected form, which is the DFT code's default and takes only the spin along one axis, tends to give narrower gaps, and the multicollinear form wider ones. None is known to be the most accurate.", "The integral of the spin density's size, whatever its direction, is 0.79 μB per formula unit with the coupling and 1.38 without it."]}}